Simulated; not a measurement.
{"formula": "Mn2ScSe3", "space_group": "C2/m", "property": "band gap", "method": {"name": "HSE06, without phonons or spin–orbit coupling", "program": "dft", "known_error": "In our tests on eight chalcogenides of divalent manganese, HSE06 missed the measured gap by 0.3 eV on average, and was about 1 eV too narrow in the one oxide."}, "notes": ["The least direct gap is taken within one spin.", "HSE06's band edges were sought on its k-mesh, at points where the ground state's bands lie at or near their edges, and where its own levels pointed to a narrower gap. So a place that symmetry doesn't fix is usually taken from those bands, and is only rough.", "HSE06 can hold up moments and open a false gap in a compound that is really a metal, as many with one d electron or a mixed valence are.", "Coordinates of k are in the reciprocal axes of the conventional cell.", "The remaining notes are on the crystal's structure and ground state.", "Without a U, r²SCAN can turn an insulating sulfide or selenide with moments into a metal, as r²SCAN did GaV₄S₈ in our tests, though most such metals had no gap in HSE06 either.", "r²SCAN can give a metal moments that are too large, or that the real one lacks, and can choose the wrong order.", "r²SCAN's large moments on Mn made several metals' volumes over 5% too large in our tests."], "structure": {"cell": {"a": 14.156, "b": 3.851, "c": 9.175, "beta": 104.7}, "sites": [["Mn", "4i", 0.1657, 0, 0.8326], ["Mn", "4i", 0.331, 0, 0.6629], ["Sc", "2a", 0, 0, 0], ["Sc", "2d", 0, 0.5, 0.5], ["Se", "4i", 0.0301, 0, 0.3054], ["Se", "4i", 0.3052, 0, 0.36], ["Se", "4i", 0.3596, 0, 0.9736]], "relaxed_in": "r²SCAN", "starting_structure": "a calculated one from the Alexandria database"}, "values": {"band_gap_eV": 0.2, "gap_type": "indirect", "valence_top_at": "near k = (0.98, 0.26, −0.44)", "conduction_bottom_at": "near k = (1, 0.4, 0)", "least_direct_gap_eV": 0.39, "least_direct_gap_at": "near k = (1, 0.35, 0)"}, "ground_state": {"method": "r²SCAN", "program": "dft", "energy_above_hull_meV_per_atom": 78, "band_gap_eV": 0.0, "magnetic_order": "ferrimagnetic", "kind_of_order_is_decided_in_this_method": false}, "notes_on_the_results": {"notes": ["Both edges belong to the spin of the negative moments.", "The remaining notes are on the crystal's structure and ground state.", "Its opposed Mn moments are equal, as in an antiferromagnet, and it counts as ferrimagnetic only because no symmetry relates their sites."]}, "run_times": {"this_property": ["HSE06 single point with band energies, 4 runs (12 atoms, 60 k-points, spin-polarised): from 95 s (bands at 9 k-points) to 2.4 min (bands at 11 k-points) on 16 vCPUs (Intel Xeon), summing to 8.1 min.", "PBEsol+U single point, 2 runs (12 atoms, 15 k-points, spin-polarised): 8 to 13 s each on 4 vCPUs (Intel Xeon).", "PBEsol+U search for the lowest filling of the orbitals (12 atoms, 15 k-points, spin-polarised, light settings): 7 s on 4 vCPUs (Intel Xeon).", "Together these used 2.2 vCPU-hours."]}}